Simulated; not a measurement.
{"formula": "C29H32N4O4", "space_group": "I-4", "property": "orbital make-up of the electronic states", "method": {"name": "r²SCAN+rVV10, with Löwdin's projections of the states", "program": "our DFT code", "known_error": "In our tests on 61 crystals, our DFT code and VASP agreed within 0.05 eV on a centre and 1 point on a share nine times in ten, but another choice of orbitals often changes a share by 10 to 60% of itself, and typically moves a centre by 0.1 eV, or by 0.3 for an early metal's d and 0.7 for a metal's p."}, "notes": ["Our DFT code projects the states on free atoms' orbitals, made orthogonal by Löwdin's method, and our own script averages over energy, so counts and shares are approximate.", "A shell's centre is the mean energy of the middle 80% of its filled states, over all its element's atoms, and its marks are the means around their 10% and 90% points. Its count includes its share of the bonds, so a formally empty shell has one too.", "Energies are from the valence-band top, and states are counted down to −12 eV. A shell may have gaps between its marks, so its centre is a mean and needn't be a level. Weight in a distant band can pull a mark far out, and the centre too.", "The shares of the highest filled and the lowest empty state are means over any states that are degenerate with them. Those within 0.3 eV can differ, since a flatter band nearby can outweigh that state.", "The rest of the states lies in shells that aren't named, such as most elements' outer s, or in no orbital, as between the atoms.", "The remaining notes are on the crystal's structure and ground state.", "In a crystal of molecules, the gap in r²SCAN+rVV10 was typically 35 to 45% narrower than by G₀W₀ in our tests."], "caution": "Some of these results are doubtful; see the notes after them.", "structure": {"cell": {"a": 12.533, "c": 8.123}, "sites": [["C", "2a", 0, 0, 0], ["C", "8g", -0.0023, 0.1012, 0.1045], ["C", "8g", 0.0539, 0.7242, 0.312], ["C", "8g", 0.0684, 0.649, 0.4364], ["C", "8g", 0.0994, 0.825, 0.3278], ["C", "8g", 0.1288, 0.6714, 0.577], ["C", "8g", 0.1601, 0.8484, 0.467], ["C", "8g", 0.1756, 0.7728, 0.5889], ["H", "8g", -0.0103, 0.1704, 0.0228], ["H", "8g", -0.005, 0.2963, 0.2067], ["H", "8g", 0.0211, 0.3751, 0.8175], ["H", "8g", 0.0301, 0.5719, 0.4249], ["H", "8g", 0.0719, 0.1086, 0.1747], ["H", "8g", 0.072, 0.1928, 0.5197], ["H", "8g", 0.1111, 0.2995, 0.7197], ["H", "8g", 0.2229, 0.7927, 0.6966], ["O", "8g", 0.0901, 0.9053, 0.2149], ["N", "8g", 0.0998, 0.3639, 0.7926]], "relaxed_in": "r²SCAN+rVV10", "starting_structure": "a measured one from the Crystallography Open Database"}, "values": {"filled_shells": {"C 2p": {"electrons_per_atom": 2.7, "centre_eV": -5.52, "lower_mark_eV": -9.9, "upper_mark_eV": -1.5}, "H 1s": {"electrons_per_atom": 0.6, "centre_eV": -6.54, "lower_mark_eV": -10.1, "upper_mark_eV": -3.4}, "O 2p": {"electrons_per_atom": 4.2, "centre_eV": -5.06, "lower_mark_eV": -9.2, "upper_mark_eV": -1.6}, "N 2p": {"electrons_per_atom": 4.1, "centre_eV": -5.61, "lower_mark_eV": -9.2, "upper_mark_eV": -0.7}}, "shares_within_0.3_eV_of_the_valence_band_top_percent": {"C 2p": 55, "N 2p": 26, "O 2p": 14, "H 1s": 2, "the rest": 3}, "shares_within_0.3_eV_of_the_conduction_band_bottom_percent": {"C 2p": 88, "H 1s": 2, "N 2p": 1, "the rest": 9}, "shares_of_the_highest_filled_state_percent": {"C 2p": 53, "N 2p": 27, "O 2p": 15, "H 1s": 2, "the rest": 2}, "shares_of_the_lowest_empty_state_percent": {"C 2p": 84, "H 1s": 4, "N 2p": 1, "the rest": 11}}, "ground_state": {"method": "r²SCAN+rVV10", "program": "our DFT code", "energy_above_hull_meV_per_atom": 192, "magnetic_order": "none"}, "notes_on_the_results": {"notes": ["What a shell has below the lowest energy that is counted, as in the 2s bands of N, O and F, is left out, so its count can be short. That limit may run through a band here, so the marks and centres of H 1s may depend on it."]}, "run_times": {"this_property": ["Our DFT code, r²SCAN+rVV10 single point with density of states (69 atoms, 4×4×4 k-mesh, 8×8×8 k-mesh for the density of states): 3.8 min on 16 vCPUs (Intel Xeon)."]}}